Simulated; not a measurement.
{"step": "SiH* → H* + Si*", "face": "Mo₅Si₃(110)", "about": "Part of a network of reactions for the thermal atomic layer deposition of Mo5Si3 on itself. The slab was cut from the crystal at rev-vdW-DF2's lattice (a = 9.661, c = 4.905 Å), and is 6.8 Å thick, with its lowest 39% of atoms held and Si outermost. In rev-vdW-DF2 it had the lowest surface energy of 18 endings of 3 low-index faces that aren't polar, each in its smallest cell, at chemical potentials midway between those of the film's equilibria with its two neighbouring solids. In rev-vdW-DF2's tests of this slab with Cl, CO and an adatom, a finer k-mesh than the energies' moved an energy of adsorption by up to 0.01 eV (0.7%), a wider cell (where the site was the same) by 0.010 eV (0.5%), and more held layers by 0.11 eV (5.8%), where the percentages are of those energies' mean size.", "method": "Plane-wave PAW DFT in our DFT code. rev-vdW-DF2 made the structures and vibrations, from starts that learned potentials proposed, and r²SCAN+rVV10, optB88-vdW and RPBE are single points on those structures. optB88-vdW is close kin to rev-vdW-DF2, so their agreement shows little, and RPBE has no dispersion, so it binds large fragments too weakly. A star marks what is adsorbed. Each fragment is alone in its cell on a clean face, where a film that grows is crowded and rough. Energies are electronic, with no zero-point energy unless they say so. The slab is Mo30Si24, with its lowest 21 atoms held, in a cell of 1.01 nm² by 22.5 Å, with a dipole correction. Its k-mesh is 2×2 shifted for structures and 3×3 for energies, which are extrapolated from a Gaussian smearing of 0.2 eV. Each energy had a search for lower electronic states. rev-vdW-DF2's also tested for a magnet, and the other methods have spin only where it found one. Wavenumbers are with the slab held still, so by the reduced mass the stretch of a bond to one of its atoms is too low, by up to about half where that atom is much the lighter. Reactants and products are each at their lowest found, and apart, from runs that aren't among those timed here. Atoms count as bonded within 1.22 times the sum of their covalent radii plus 0.1 Å, and hollows of different stacking aren't told apart.", "search": "The learned potential PET-MAD began 18 scans and 40 guesses with the bonds half made, and refined the lowest, which it also tried at 24 other places. Another learned potential climbed from 32 copies of the lowest tops. DFT tried 2 of the lowest paths, and a lower one may exist. Moves between sites and conformers are taken to be faster than the step. One calculator jumped between all these structures, which is the likely cause of any warning on its trajectory's energy.", "known_errors": ["Against 15 barriers of small molecules on Ru, Rh, Ir and NiAl, derived from measurements (three are those of functionals that match molecular beams, one of them RPBE), the mean absolute error was 0.41 eV (46% of the mean size) in rev-vdW-DF2, 0.50 (55%) in r²SCAN+rVV10, 0.35 (39%) in optB88-vdW and 0.16 (18%) in RPBE. On average rev-vdW-DF2 put the 7 from the gas 0.56 eV (77%) too low, the 5 splittings on the surface 0.29 eV (31%) too low and the 3 recombinations 0.28 eV (22%) too high. In rev-vdW-DF2, 29 differences between them of over 0.2 eV (0.87 on average) were 58% off, and 86% had the right sign. So rev-vdW-DF2 missed our pass mark (0.2 eV and 25%, with differences under 50% off and 85% right in sign). RPBE met it. Trends between faces are barely tested. No measured case had a halogen, a precursor or a large ligand, or was on Mo or a silicide.", "A random 162 steps were searched again on PET-MAD alone, about three times as hard and from another seed. In rev-vdW-DF2 its top was over 0.1 eV lower (about 14% of a typical barrier) in 24, and that much higher in 11. Only 10 of the lower ones were converged saddles that lead to the products, and those were at most 0.5 eV lower.", "As a test of the program alone, VASP made r²SCAN+rVV10 single points on the same structures for 1099 steps of smaller fragments without spin. Its barriers differed from our DFT code's by a mean 0.004 eV (0.6% of their mean size), and by at most 0.03."], "outcome": "The top is a saddle that was converged on DFT's forces, with a negative curvature along its mode. DFT relaxations from its two sides gave the structures before and after it. Those could stop at 0.05 eV/Å, so either may be a shelf and no true minimum.", "top_above_the_reactants_eV": {"rev-vdW-DF2": 0.35, "r²SCAN+rVV10": 0.4, "optB88-vdW": 0.36, "RPBE": 0.26, "range": "0.14 eV, 41% of their mean size (0.05 eV without RPBE)"}, "reaction_energy_eV": {"rev-vdW-DF2": 0.0, "r²SCAN+rVV10": 0.0, "optB88-vdW": 0.08, "RPBE": -0.04, "range": "0.12 eV, of values near zero (0.08 eV without RPBE)", "signs": "differ, but only by RPBE's"}, "rates": {"about": "By transition-state theory, at kT/h over the highest in free energy of the top and the two sides, with no tunnelling, diffusion or count of equivalent paths. Where two fragments meet, a constant is per site, and is to be multiplied by both coverages. The adsorbate's atoms vibrate harmonically on a rigid slab, with imaginary modes and those under 50 cm⁻¹ raised to that, which understates the entropy of what is loosely bound.", "°C": [200, 300, 400], "forward": {"rev-vdW-DF2_zero_point_change_to_the_top_eV": -0.06, "rev-vdW-DF2_prefactor_over_the_top_at_300_°C_per_s": "8.0e+12", "log10_rate_constant_per_s": {"rev-vdW-DF2": [9.8, 10.4, 10.8], "r²SCAN+rVV10": [9.2, 9.9, 10.4], "optB88-vdW": [9.7, 10.3, 10.7], "RPBE": [10.8, 11.2, 11.5], "range": [1.6, 1.3, 1.1], "range_without_RPBE": [0.6, 0.5, 0.4]}}, "backward": {"rev-vdW-DF2_zero_point_change_to_the_top_eV": -0.05, "rev-vdW-DF2_prefactor_over_the_top_at_300_°C_per_s": "9.0e+12", "log10_rate_constant_per_s": {"rev-vdW-DF2": [9.7, 10.3, 10.8], "r²SCAN+rVV10": [9.2, 9.9, 10.4], "optB88-vdW": [10.5, 10.9, 11.3], "RPBE": [10.2, 10.7, 11.1], "range": [1.3, 1.0, 0.9], "range_without_RPBE": [1.3, 1.0, 0.9]}}}, "in_rev-vdW-DF2": {"apart": {"SiH*": "Si to 2 Mo and 1 Si", "H*": "H to 2 Mo", "Si*": "Si to 3 Mo and 3 Si"}, "along_the_path": {"before": {"eV_against_the_top_on_the_structures_mesh": -0.08, "parting_Si1–H2_Å": 1.69, "bonded": "Si to 1 Mo and 2 Si; H to 1 Mo"}, "top": {"eV_against_the_top_on_the_structures_mesh": 0.0, "parting_Si1–H2_Å": 2.01, "bonded": "Si to 1 Mo and 2 Si; H to 1 Mo"}, "after": {"eV_against_the_top_on_the_structures_mesh": -0.14, "parting_Si1–H2_Å": 2.6, "bonded": "Si to 1 Mo and 2 Si; H to 2 Mo"}}, "at_the_top": {"bonds_to_the_slab_Å": {"Si1–Si(s)": [2.38, 2.38], "Si1–Mo(s)": [2.77], "H2–Mo(s)": [1.82]}, "bader_charge_e": -0.02, "bader_charges_e": {"Si1": 0.33, "H2": -0.34}, "work_function_eV": {"clean": 4.92, "with_it": 4.99}, "d_band_centre_of_the_bonded_atoms_when_clean_eV": -0.32, "largest_move_of_a_slab_atom_Å": 0.1, "wavenumbers_cm-1": "583i 162 197 323 541 1500", "structure_Å": "Si1 0.00 0.00 1.67; H2 -1.19 -1.28 0.66; Mo(s) -0.61 -0.66 -0.95; Si(s) -0.07 1.78 0.09; Si(s) 1.78 0.06 0.09"}}, "run_times": ["a search for a fragment's poses with the learned potential PET-MAD (56 atoms): 101 s on 16 vCPUs (Intel Xeon).", "a search for a step's saddles with the learned potential PET-MAD (56 atoms): 677 s on 16 vCPUs (Intel Xeon).", "rev-vdW-DF2 search for a saddle and its ends in our DFT code, with the learned potential PET-MAD choosing the steps (56 atoms): 325 s on 16 vCPUs (AMD EPYC).", "rev-vdW-DF2 relaxation of a slab in our DFT code (54 atoms): 20 s on 16 vCPUs (AMD EPYC).", "rev-vdW-DF2 single point on a slab in our DFT code, with a search for lower electronic states, 3 runs (54 to 56 atoms): 14 to 236 s each on 16 vCPUs (AMD EPYC, Intel Xeon).", "r²SCAN+rVV10 single point on a slab in our DFT code, with a search for lower electronic states, 2 runs (54 to 56 atoms): 71 to 105 s each on 16 vCPUs (AMD EPYC, Intel Xeon).", "optB88-vdW single point on a slab in our DFT code, with a search for lower electronic states, 2 runs (54 to 56 atoms): 19 to 91 s each on 16 vCPUs (AMD EPYC, Intel Xeon).", "RPBE single point on a slab in our DFT code, with a search for lower electronic states, 2 runs (54 to 56 atoms): 16 to 21 s each on 16 vCPUs (AMD EPYC).", "searches for saddles and their ends with a learned potential, and not DFT (56 atoms): 16 s on one shared H100.", "rev-vdW-DF2 force constants of an adsorbate by finite differences in our DFT code (56 atoms): 129 s on 16 vCPUs (Intel Xeon)."]}